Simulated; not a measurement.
{"formula": "Y5Ru3", "space_group": "C2/m", "property": "relaxed structure and formation energy", "method": {"name": "r²SCAN", "program": "dft", "known_error": "On alloys and other crystals with few anions or none in our tests, it missed measured formation enthalpies by 0.05 eV per atom and volumes by 1.5% on average. Its competing phases and elements may have used any of our builds. Put on one zero, their energies agreed within 0.13 meV per atom in nine of ten, but about one magnetic run in fifty ended in another state."}, "notes": ["The hull is built from a list of measured and predicted phases of these elements, in the same method. Most of those were relaxed by a learned potential and then loosely by DFT, which in a few left the potential's cell as it was.", "In our tests the cohesive energies of 22 transition metals missed by 0.4 eV per atom on average, and a compound carries its elements' errors in proportion.", "The states at the Fermi level are averaged over about 0.1 eV.", "A label such as Y1 counts that element's sites, in the structure's order.", "The formation energy is relative to hcp Y (ferromagnetic in r²SCAN, unlike the real metal; the moments lower that metal by about 40 meV per Y atom) and hcp Ru."], "structure": {"cell": {"a": 6.425, "b": 16.268, "c": 7.417, "beta": 100.61}, "sites": [["Y", "4i", 0.2414, 0, 0.4569], ["Y", "8j", 0.1775, 0.3084, 0.7014], ["Y", "8j", 0.2156, 0.1126, 0.8624], ["Ru", "4g", 0, 0.2481, 0], ["Ru", "4h", 0, 0.1506, 0.5], ["Ru", "4i", 0.451, 0, 0.1591]], "relaxed_in": "r²SCAN", "before_relaxation": {"source": "a calculated one from the Alexandria database", "space_group": "C2/m", "cell": {"a": 6.358, "b": 15.827, "c": 7.744, "beta": 103.78}, "sites": [["Y", "4i", 0.2445, 0, 0.4818], ["Y", "8j", 0.1709, 0.3108, 0.7043], ["Y", "8j", 0.2143, 0.1082, 0.8709], ["Ru", "4g", 0, 0.2498, 0], ["Ru", "4h", 0, 0.154, 0.5], ["Ru", "4i", 0.4306, 0, 0.1848]]}}, "values": {"formation_energy_eV_per_atom": -0.287, "energy_above_hull_meV_per_atom": 43, "cohesive_energy_eV_per_atom": 5.22, "band_gap_eV": 0.0, "states_at_fermi_level_per_eV_per_atom": 0.57, "unenhanced_sommerfeld_coefficient_mJ_per_K2_per_mol_of_atoms": 1.35, "density_g_per_cm3": 6.52, "volume_Å3_per_atom": 23.81, "magnetic_order": "none", "dimensions_of_bonding": 3, "is_polar": false, "nearest_neighbours_Å": {"Ru–Ru": 2.55, "Y–Ru": 2.79}, "neighbours": {"Y1": "4 Ru (1 at 2.79, 2 at 2.95 and 1 at 3.15 Å) and 6 Y at 3.27 to 3.55 Å", "Y2": "5 Ru at 2.85 to 3.43 Å and 9 Y at 3.39 to 3.80 Å", "Y3": "5 Ru at 2.84 to 3.04 Å and 7 Y at 3.39 to 3.73 Å", "Ru1": "8 Y (2 at 2.85, 4 at 2.89 and 2 at 2.97 Å) and 2 Ru at 3.21 Å", "Ru2": "8 Y at 2.85 to 3.08 Å", "Ru3": "1 Ru at 2.55 Å and 8 Y at 2.79 to 3.43 Å"}, "lowest_mixture_of_other_formulas": [{"formula": "Y3Ru2", "space_group": "I4/mmm", "share_of_atoms": 0.75, "formation_energy_eV_per_atom": -0.331, "structure_is_by_analogy": true}, {"formula": "Y7Ru3", "space_group": "Pnma", "share_of_atoms": 0.25, "formation_energy_eV_per_atom": -0.326, "structure_is_by_analogy": true}], "energy_above_that_mixture_meV_per_atom": 43}, "notes_on_the_results": {"notes": ["DFT reaches this structure both by itself and after a learned potential has taken the relaxation's first steps. No distortion of lower symmetry was looked for, except any that an order of spins or orbitals brings, so the crystal may be unstable against one.", "Another structure of this formula, one built by analogy with a form of Sc₅Ru₃, in space group P6_3/mcm, lies 7 meV per atom below the crystal. That structure has a formation energy of −0.294 eV per atom and 23.2 Å³ per atom, and is listed with 16 atoms in its primitive cell. On its own mesh of k-points, that structure's gap is zero in r²SCAN.", "No lower state came from starting with parallel or opposed spins."]}, "run_times": {"relaxation_and_ground_state": ["The learned potential PET-MAD, first guess at the structure, which DFT may not use (16 atoms): 17 s on 4 vCPUs (Intel Xeon).", "r²SCAN single point, 2 runs (16 atoms, spin-polarised): 65 s (36 k-points) and 1.7 min (40 k-points) on 4 vCPUs (Intel Xeon).", "r²SCAN single point, 11 runs: from 7 s (16 atoms, 96 k-points, light settings) to 2.0 min (32 atoms, 48 k-points, spin-polarised, light settings) on 16 vCPUs (Intel Xeon), summing to 7.0 min.", "r²SCAN relaxation, 3 runs (16 atoms): from 7 s (45 k-points, 4 steps) to 71 s (108 k-points, 11 steps) on 16 vCPUs (Intel Xeon), summing to 1.7 min.", "r²SCAN single point with band energies (16 atoms, 144 k-points, bands at 198 k-points): 46 s on 16 vCPUs (Intel Xeon).", "Together these used 2.7 vCPU-hours."]}}